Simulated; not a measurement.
{"formula": "KTlSr2Br6", "space_group": "R3", "property": "spin–orbit splittings at the band edges", "method": {"name": "r²SCAN with spin–orbit coupling", "program": "dft", "known_error": "In our tests on 11 semiconductors with no atom heavier than tellurium, r²SCAN's split-off energies were typically 5% under the measured ones (in Carrier and Wei, arXiv:cond-mat/0403409), while its gaps are usually too narrow, and its spin splittings have had only one test against measurement (Sakano et al., arXiv:1205.3005)."}, "notes": ["The bands, and so the gap, were made self-consistent with spin–orbit coupling, with no atom moved.", "Coordinates of k are in the reciprocal axes of the conventional cell.", "The remaining notes are on the crystal's structure and ground state.", "Without spin–orbit coupling, the gap in r²SCAN+rVV10 of a halide of Tl or Pb is typically about 10% too narrow.", "With spin–orbit coupling a gap in r²SCAN+rVV10 is usually too narrow, so it needn't be nearer the real one than the gap without."], "values": {"r²SCAN_gap_without_the_coupling_eV": 4.55, "r²SCAN_gap_with_the_coupling_eV": 4.24, "valence_top_at": "near k = (0.04, 0.04, 1.5)", "conduction_bottom_at": "near k = (0.04, 0.04, 1.5)", "valence_spin_splitting_meV": 13, "valence_spin_splitting_coefficient_α_eV_Å": 0.1, "conduction_spin_splitting_meV": 33, "conduction_spin_splitting_coefficient_α_eV_Å": 0.26}, "structure": {"cell": {"a": 8.066, "c": 20.161}, "sites": [["K", "3a", 0, 0, 0], ["Tl", "3a", 0, 0, 0.5017], ["Sr", "3a", 0, 0, 0.2872], ["Sr", "3a", 0, 0, 0.7858], ["Br", "9b", 0.0197, 0.6191, 0.5477], ["Br", "9b", 0.0219, 0.3934, 0.0488]], "relaxed_in": "r²SCAN+rVV10", "starting_structure": "a calculated one from the Alexandria database"}, "ground_state": {"method": "r²SCAN+rVV10", "program": "dft", "energy_above_hull_meV_per_atom": 59, "magnetic_order": "none"}, "notes_on_the_results": {"notes": ["Without the coupling, the conduction edge at the zone-boundary point k = (0, 0, 1.5) has three levels within 1.24 eV. With it, the second pair of levels there lies 1.19 eV higher than the first, and the third 1.75 eV higher. The closest fit to one threefold level has a split-off energy of 947 meV. That doesn't count as a value, since levels so far apart may be unrelated, and fit by chance.", "Without the coupling, the valence edge isn't a threefold level that lies clear of the other bands, so it gets no split-off energy.", "Spins at the valence edge: the band's two branches lie 13 meV apart. The edge lies 0.065 Å⁻¹ from the zone-boundary point k = (0, 0, 1.5), where time reversal makes them meet, and 4.3 meV higher than the band there. Near that point they part by 2αk, with a linear coefficient α of 0.10 eV Å across [0 0 1] and next to nothing along it. The spins point towards the point or away from it, in a radial pattern, one way where k lies along [0 0 1] and the other way where it lies across that. Their component along any one axis makes up at most 49% of their squared length, with each direction of k weighted by its splitting squared. Rashba's pattern makes up 1% of the spins' squared length, with the same weights.", "Spins at the conduction edge: the band's two branches lie 33 meV apart. The edge lies 0.065 Å⁻¹ from the zone-boundary point k = (0, 0, 1.5), where time reversal makes them meet, and 7.6 meV lower than the band there. Near that point they part by 2αk, with a linear coefficient α of 0.26 eV Å across [0 0 1] and next to nothing along it. The spins mix Rashba's pattern with a radial one. Their component along any one axis makes up at most 50% of their squared length, with each direction of k weighted by its splitting squared. Rashba's pattern makes up 67% of the spins' squared length, with the same weights."]}, "run_times": {"this_property": ["r²SCAN single point, 2 runs (10 atoms): 8 s (3×3×3 k-mesh) and 22 s (5×5×5 k-mesh) on 4 vCPUs (Intel Xeon).", "r²SCAN single point with band energies, 2 runs (10 atoms, 3×3×3 k-mesh): 16 s (bands at 12 k-points) and 29 s (bands at 43 k-points) on 4 vCPUs (Intel Xeon).", "r²SCAN+SOC single point with band energies (10 atoms, 3×3×3 k-mesh, with a search for the band edges over many further k-points): 63 s on 16 vCPUs (Intel Xeon).", "Together these used 22 vCPU-minutes."]}}